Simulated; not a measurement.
{"formula": "Li3PaTi2Te6", "space_group": "C2/m", "property": "magnetic ground state among collinear orders", "method": {"name": "r²SCAN+rVV10", "program": "dft", "known_error": "On compounds of Ce, Yb and the actinides in our tests, it told rightly whether a magnet has a net moment or is an antiferromagnet in 29 of 41, and gave moments to 30 of 43 that have no magnetic order. Its competing phases and elements may have used any of our builds. Put on one zero, their energies agreed within 0.13 meV per atom in nine of ten, but about one magnetic run in fifty ended in another state."}, "notes": ["The moments are spins alone, and a site's is that within a sphere whose radius is about 0.4 of its atom's shortest bond.", "A label such as Te1 counts that element's sites, in the structure's order.", "The values with spin–orbit coupling rest on a further run, with no atom moved and the spins started along c. All the others leave it out.", "Few compounds of Pa have been made, so a missing competing phase is likelier than usual.", "A partly filled 5f shell has several states in r²SCAN, and a calculation can end in one that is up to 0.1 eV per atom above the lowest, with another gap and another ranking of the magnetic orders. In our tests, r²SCAN's volumes for metals with moments on uranium, plutonium or americium ran from 6% too small to 15% too large.", "DFT can miss strong correlation in the 5f bands of protactinium, so the real states at the Fermi level may be quite different.", "r²SCAN+rVV10 can give a metal moments that are too large, or that the real one lacks, and can choose the wrong order."], "caution": "Some of these results are doubtful; see the notes after them.", "values": {"magnetic_order": "antiferromagnetic", "kind_of_order_is_decided_in_this_method": false, "net_moment_μB_per_formula_unit": 0.0, "site_moments_μB": {"Pa": [0.86, -0.86], "Ti": [1.27, -1.27], "Te1": [0.04, -0.04], "Te2": [0.05, -0.05]}, "with_spin_orbit": {"sizes_of_spin_moments_μB": {"Pa": 0.74, "Ti": 1.28}}, "without_it_on_the_same_k_points": {"sizes_of_spin_moments_μB": {"Pa": 0.86, "Ti": 1.26}}, "list_of_orders": [{"order": "the ground state's order (spins opposed in none of the Ti–Ti pairs at 3.91 Å, none at 4.42 Å, all at 7.37 Å and all of the Pa–Pa pairs at 7.45 Å)", "energy_meV_per_magnetic_atom": -0.8}, {"order": "parallel spins", "energy_meV_per_magnetic_atom": 0}, {"order": "spins opposed in half of the Ti–Ti pairs at 3.91 Å, all at 4.42 Å, half at 7.37 Å and all of the Pa–Pa pairs at 7.45 Å (0.6 μB on Pa)", "energy_meV_per_magnetic_atom": 30}]}, "structure": {"cell": {"a": 7.057, "b": 12.199, "c": 7.448, "beta": 108.19}, "sites": [["Li", "2a", 0, 0, 0], ["Li", "4g", 0, 0.3457, 0], ["Pa", "2d", 0, 0.5, 0.5], ["Ti", "4h", 0, 0.1813, 0.5], ["Te", "4i", 0.2245, 0, 0.7363], ["Te", "8j", 0.2381, 0.1735, 0.2482]], "relaxed_in": "r²SCAN+rVV10", "starting_structure": "a calculated one from the Alexandria database"}, "ground_state": {"method": "r²SCAN+rVV10", "program": "dft", "energy_above_hull_meV_per_atom": 18}, "notes_on_the_results": {"notes": ["By their coarse meshes of k-points, the list's energies can be several meV off.", "The moments on protactinium are the spins alone, without the orbital moment, which opposes the spin and is usually as large or larger. The real moments on protactinium, and their order, may be quite different, and in many such metals they vanish.", "The magnetic order is undecided, since the lowest states are too close to rank with confidence. One of them has a net moment of 4.0 μB per formula unit, and the values are for another. Spins are parallel out to 7.05 Å, and opposed in all of the Ti–Ti pairs at 7.37 Å and in all of the Pa–Pa pairs at 7.45 Å. The spins form alternating (001) layers, 7.1 Å apart.", "This is the lowest state found from 17 collinear starts. The list's distances and energies, per Pa or Ti atom, are from rougher runs with fewer k-points, on the structure relaxed from parallel spins. With the full k-points, and relaxed only where that promised a gain, this state lies 0.8 meV per Pa or Ti atom below parallel spins. Relaxing this order promised next to no gain, so its structure is the one to which the parallel start relaxed. The list leaves out further states, from +32 up.", "The ground state's bands, in r²SCAN+rVV10, touch or overlap only slightly, and that functional can close a real gap."]}}